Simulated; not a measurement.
{"material": "V8N", "space_group": "P4_2/mnm (136)", "method": "Plane-wave PAW DFT in our DFT code, on a perfect, fully ordered crystal, which may really be disordered, or stable only at another pressure or temperature. The main method, r²SCAN, relaxed it at 0 K within its space group, and searched its primitive cell for a lower electronic or magnetic state. Its Fermi surface is in r²SCAN, PBEsol, LAK (the meta-GGA of Lebeda, Aschebrock and Kümmel) and HSE06, all from that structure and any moments, with no further search. Spin–orbit coupling is left out unless it's named. The interpolated bands were cut into sheets at a row of energies, for a thermal mean at 295 K, and Chambers's formula was summed over the electrons' semiclassical orbits on them, without magnetic breakdown. Except in any section on phonons, the scattering isn't calculated. Every state is assumed to have either the same mean free path λ or the same relaxation time, whose size then cancels from the weak-field Hall coefficient. In r²SCAN, PBEsol, LAK and HSE06 the sheets are the program's coarser ones, since the run with the usual ones failed. The Hall tensors for assumed scattering in r²SCAN, PBEsol, LAK and HSE06, at 295 K, and any bands' parts of them, come instead from further runs, in which our own code summed the weak-field limit of Chambers's formula over the sheets' triangles, with no orbits. Those sheets were cut at the usual accuracy.", "definitions": "The Hall tensor R is that of E = (R B) × J, and is negative for electrons. Its mean is a third of its trace. The Hall density is 1/|eR|, from that mean, and counts the carriers only for a single round pocket. ρλ is the resistivity times an equal path, and its mean is that of the mean conductivity. The Hall mobility is the size of the mean R over the mean resistivity, so in an anisotropic metal it mixes directions. It's left out where the anisotropy is extreme, or puts it above the mobility for every choice of axes. The ballistic conductance is per area of the named plane. x lies along a, y in the plane of a and b, and z at right angles to both.", "tests": "Our tests, as shares of a Hall tensor's largest component (or of 0.5e-10 m³/C, if that is more), for assumed scattering: in the main method, finer meshes and sheets moved about 4,000 metals' tensors at 0 K by a median 0.3%, about one in 100 by over 10%, and the worst by 56%. Our own sum over the triangles stands in for the orbits where the usual sheets failed, where ρλ differs over tenfold between directions, or where the tensors at 0 and 295 K lie very far apart. In PBEsol, VASP with BoltzTraP2 repeated 131 cells of up to 8 atoms within a median 2.5% for equal paths and 5% for equal times, though a tenth were over about 20% off, and the worst 73%. The finer settings moved the mean transverse magnetoresistance at 100 T nm by a median 0.3% of itself and up to 20%, where it's over 0.001%. HSE06's k-mesh is twice as coarse as the others', and neither it nor the phonons' meshes were tested.", "lab_check": "Our Hall coefficients missed their lab check, which was fixed beforehand for equal paths. In 15 nonmagnetic compounds at room temperature, two of them silicides and none an aluminide, the main method's differed from the measured ones by a median 59%, with one sign wrong, and 5 of 14 elements' signs were wrong too. For equal times the compounds' differed by 57%, with no sign wrong. With the phonons' own scattering they differed by 39%, with no sign wrong, in the 14 that gave a value. Most of the measurements are of films or were read off figures, and three doubtful ones were left out. Other studies of three of our worst misses, which we looked for only afterwards, differ from those used by up to tenfold and lie nearer to ours, so these figures may overstate our errors up to twofold.", "doubts": ["Some of these results are doubtful; see the notes after them."], "with_the_phonons'_scattering": "Its phonons weren't calculated, so its stability is unchecked too.", "Hall_coefficient_at_295_K_for_assumed_scattering_1e-10_m3_C": {"r²SCAN": {"equal_mean_free_paths": {"field along a": 1.54, "field along c": 2.13, "mean": 1.74}, "equal_relaxation_times": {"field along a": 0.61, "field along c": 2.84, "mean": 1.35}}, "PBEsol": {"equal_mean_free_paths": {"field along a": 1.49, "field along c": 2.75, "mean": 1.91}, "equal_relaxation_times": {"field along a": 0.764, "field along c": 3.82, "mean": 1.78}}, "LAK": {"equal_mean_free_paths": {"field along a": 1.42, "field along c": 2.3, "mean": 1.72}, "equal_relaxation_times": {"field along a": 0.539, "field along c": 2.86, "mean": 1.31}}, "HSE06": {"equal_mean_free_paths": {"field along a": 1.86, "field along c": 1.38, "mean": 1.7}, "equal_relaxation_times": {"field along a": 1.11, "field along c": 1.87, "mean": 1.36}}}, "its_mean_for_equal_paths": {"sign": "All 4 methods with a value have it positive, though they share that assumption.", "range_across_methods_1e-10_m3_C": 0.21, "as_percent_of_their_mean_size": 12.0}, "from_that_mean": {"r²SCAN": {"sign": "as of holes", "Hall_density_1e22_per_cm3": 3.6, "Hall_density_per_atom": 0.445, "Hall_mobility_for_each_nm_of_path_cm2_V_s": 1.83}, "PBEsol": {"sign": "as of holes", "Hall_density_1e22_per_cm3": 3.26, "Hall_density_per_atom": 0.404, "Hall_mobility_for_each_nm_of_path_cm2_V_s": 2.01}, "LAK": {"sign": "as of holes", "Hall_density_1e22_per_cm3": 3.64, "Hall_density_per_atom": 0.451, "Hall_mobility_for_each_nm_of_path_cm2_V_s": 1.77}, "HSE06": {"sign": "as of holes", "Hall_density_1e22_per_cm3": 3.66, "Hall_density_per_atom": 0.454, "Hall_mobility_for_each_nm_of_path_cm2_V_s": 1.71}}, "by_band_in_r²SCAN_for_equal_paths": {"about": "The bands near the Fermi level, upwards in energy, but for those with next to no part. Two that a screw axis sticks together on a face of the zone count as one.", "bands": [{"percent_of_the_conductivity": 0.8, "part_of_the_mean_Hall_coefficient_1e-10_m3_C": 0.22}, {"percent_of_the_conductivity": 7.0, "part_of_the_mean_Hall_coefficient_1e-10_m3_C": 0.568}, {"percent_of_the_conductivity": 17.1, "part_of_the_mean_Hall_coefficient_1e-10_m3_C": 0.345}, {"percent_of_the_conductivity": 15.7, "part_of_the_mean_Hall_coefficient_1e-10_m3_C": 0.032}, {"percent_of_the_conductivity": 23.0, "part_of_the_mean_Hall_coefficient_1e-10_m3_C": 0.966}, {"percent_of_the_conductivity": 36.3, "part_of_the_mean_Hall_coefficient_1e-10_m3_C": -0.367}, {"percent_of_the_conductivity": 0.2, "part_of_the_mean_Hall_coefficient_1e-10_m3_C": -0.028}]}, "magnetoresistance": {"about": "The rise of the resistivity in a field, in % and to no finer than 0.001, for equal paths. It depends only on the field times the path. A mean is over fields and currents along x, y and z. These values have no lab check.", "transverse_mean": {"r²SCAN": {"100 T nm": 3.9, "1000 T nm": 73.0}, "PBEsol": {"100 T nm": 3.7, "1000 T nm": 72.0}, "LAK": {"100 T nm": 3.9, "1000 T nm": 72.0}, "HSE06": {"100 T nm": 3.6, "1000 T nm": 71.0}}, "longitudinal_mean": {"r²SCAN": {"100 T nm": 1.6, "1000 T nm": 24.0}, "PBEsol": {"100 T nm": 1.7, "1000 T nm": 26.0}, "LAK": {"100 T nm": 1.6, "1000 T nm": 25.0}, "HSE06": {"100 T nm": 1.4, "1000 T nm": 23.0}}, "in_r²SCAN_at_100_T_nm": {"field along x": {"current along x": 2.3, "current along y": 7.3, "current along z": 0.79}, "field along y": {"current along x": 7.3, "current along y": 2.3, "current along z": 0.79}, "field along z": {"current along x": 3.6, "current along y": 3.6, "current along z": 0.24}}}, "Fermi_surface": {"r²SCAN": {"rho_lambda_1e-16_ohm_m2": {"along a": 13.4, "along c": 5.99, "mean": 9.47}, "mean_speed_1e5_m_s": 2.8, "ballistic_conductance_1e15_S_m2": {"(001)": 1.07, "(100)": 0.63, "(110)": 0.652, "(101)": 1.03, "(111)": 0.999}}, "PBEsol": {"rho_lambda_1e-16_ohm_m2": {"along a": 13.6, "along c": 5.95, "mean": 9.52}, "mean_speed_1e5_m_s": 2.73, "ballistic_conductance_1e15_S_m2": {"(001)": 1.07, "(100)": 0.62, "(110)": 0.643, "(101)": 1.03, "(111)": 1.0}}, "LAK": {"rho_lambda_1e-16_ohm_m2": {"along a": 13.8, "along c": 6.07, "mean": 9.69}, "mean_speed_1e5_m_s": 2.86, "ballistic_conductance_1e15_S_m2": {"(001)": 1.05, "(100)": 0.616, "(110)": 0.631, "(101)": 1.01, "(111)": 0.981}}, "HSE06": {"rho_lambda_1e-16_ohm_m2": {"along a": 14.3, "along c": 6.2, "mean": 9.94}, "mean_speed_1e5_m_s": 3.42, "ballistic_conductance_1e15_S_m2": {"(001)": 1.02, "(100)": 0.594, "(110)": 0.612, "(101)": 0.985, "(111)": 0.957}}}, "at_0_K": {"Hall_coefficient_1e-10_m3_C": {"r²SCAN": {"equal_mean_free_paths": {"field along a": 1.83, "field along c": 0.914, "mean": 1.52}, "equal_relaxation_times": {"field along a": 0.597, "field along c": 2.49, "mean": 1.23}}}, "largest_change_of_a_component_with_finer_meshes_and_sheets_in_r²SCAN": {"equal_mean_free_paths": {"1e-10_m3_C": 0.019, "percent_of_the_largest_component": 1.0}, "equal_relaxation_times": {"1e-10_m3_C": 0.02, "percent_of_the_largest_component": 0.8}}}, "copper_calculated_likewise": {"Hall_coefficient_at_295_K_1e-10_m3_C": {"with_the_phonons'_scattering": {"r²SCAN": -0.399, "PBEsol": -0.389, "RPBE": -0.477}, "equal_mean_free_paths": {"r²SCAN": -0.357, "PBEsol": -0.358, "LAK": -0.35, "HSE06": -0.375}, "equal_relaxation_times": {"r²SCAN": -0.452, "PBEsol": -0.453, "LAK": -0.444, "HSE06": -0.472}}, "transverse_magnetoresistance_at_100_T_nm_percent": {"r²SCAN": 0.027, "PBEsol": 0.027, "LAK": 0.027, "HSE06": 0.028}}, "structure_in_r²SCAN": {"conventional_cell": {"lengths_A": [8.679, 8.679, 2.9586], "angles_deg": [90.0, 90.0, 90.0]}, "primitive_vectors_A": [[8.679, 0.0, 0.0], [0.0, 8.679, 0.0], [0.0, 0.0, 2.9586]], "fractional_sites": [["V", 0.1569, 0.1569, 0.0], ["V", 0.8431, 0.8431, 0.0], ["V", 0.3431, 0.6569, 0.5], ["V", 0.6569, 0.3431, 0.5], ["V", 0.3876, 0.3876, 0.0], ["V", 0.6124, 0.6124, 0.0], ["V", 0.1124, 0.8876, 0.5], ["V", 0.8876, 0.1124, 0.5], ["V", 0.1149, 0.6267, 0.0], ["V", 0.8851, 0.3733, 0.0], ["V", 0.8733, 0.6149, 0.5], ["V", 0.1267, 0.3851, 0.5], ["V", 0.3851, 0.1267, 0.5], ["V", 0.6149, 0.8733, 0.5], ["V", 0.6267, 0.1149, 0.0], ["V", 0.3733, 0.8851, 0.0], ["N", 0.0, 0.0, 0.0], ["N", 0.5, 0.5, 0.5]]}, "notes_on_the_results": {"doubts": ["In HSE06 the program warned of a possible lower state, with a gap or unpaired spins, though true metals can get that warning too. None was searched for.", "In r²SCAN its ρλ differs 2.2-fold between directions, so a polycrystal's Hall coefficient can lie far from this mean."]}, "run_times": ["r²SCAN relaxation of the crystal, with a search for lower electronic states, in our DFT code (18 atoms): 390 s on 32 vCPUs (AMD EPYC).", "r²SCAN Fermi sheets at 295 K, with their orbits in a magnetic field, in our DFT code, in which at least one calculation stopped for want of memory: 102 s on 16 vCPUs (AMD EPYC).", "r²SCAN Fermi sheets at 295 K, with their orbits in a magnetic field, in our DFT code (18 atoms): 264 s on 16 vCPUs (Intel Xeon).", "r²SCAN Fermi sheets at 0 K, with their orbits in a magnetic field, in our DFT code, 2 runs (18 atoms): 58 to 112 s each on 16 vCPUs (AMD EPYC 9R45, Intel Xeon).", "PBEsol Fermi sheets at 295 K, with their orbits in a magnetic field, in our DFT code, in which at least one calculation stopped for want of memory: 339 s on 16 vCPUs (Intel Xeon).", "PBEsol Fermi sheets at 295 K, with their orbits in a magnetic field, in our DFT code (18 atoms): 183 s on 16 vCPUs (Intel Xeon).", "LAK Fermi sheets at 295 K, with their orbits in a magnetic field, in our DFT code, in which at least one calculation stopped for want of memory: 373 s on 16 vCPUs (Intel Xeon).", "LAK Fermi sheets at 295 K, with their orbits in a magnetic field, in our DFT code (18 atoms): 314 s on 16 vCPUs (Intel Xeon).", "HSE06 Fermi sheets at 295 K, with their orbits in a magnetic field, in our DFT code, in which at least one calculation stopped for want of memory: 452 s on 16 vCPUs (Intel Xeon).", "HSE06 Fermi sheets at 295 K, with their orbits in a magnetic field, in our DFT code (18 atoms): 214 s on 16 vCPUs (Intel Xeon).", "r²SCAN Fermi sheets at 295 K, for the sum over their triangles, in our DFT code (18 atoms): 1,574 s on 16 vCPUs (Intel Xeon).", "PBEsol Fermi sheets at 295 K, for the sum over their triangles, in our DFT code (18 atoms): 1,094 s on 16 vCPUs (Intel Xeon).", "LAK Fermi sheets at 295 K, for the sum over their triangles, in our DFT code (18 atoms): 982 s on 16 vCPUs (Intel Xeon).", "HSE06 Fermi sheets at 295 K, for the sum over their triangles, in our DFT code (18 atoms): 1,744 s on 16 vCPUs (Intel Xeon)."]}